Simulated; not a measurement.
{"formula": "Na2CuMnCl6", "space_group": "P1", "property": "magnetic ordering temperature, exchange couplings and magnons", "method": {"name": "r²SCAN+U (U = 1.7 eV on Mn) fit to collinear orders' energies, with a classical Monte Carlo", "program": "The DFT code and UppASD 6.0.2", "known_error": "On oxides and fluorides with a U it was mostly too low, and came within a quarter of the measured ordering temperature for 7 of 9 in our first test but only 1 of 11 in a second, where it gave 0.1 to 2 times the measured one, and it was far too high for a ferromagnetic iodide."}, "notes": ["These values belong to the calculated collinear order, which may well not be the real one, and another order would have others.", "The couplings are from the energies of collinear orders, with the relaxed crystal held. 24 runs were made, in cells of up to 40 atoms. The k-meshes have 24 to 48 points.", "In a ferrimagnet the Curie–Weiss temperature describes only the susceptibility far above the transition, and says little about the transition itself.", "This fit gave KCuF₃ five times its measured temperature, so with spins on Cu its temperatures may be far too high.", "The Curie–Weiss temperature is much rougher than an ordering temperature, and can have the wrong sign where couplings compete.", "A coupling's neighbours are the number of such pairs that an atom of its first site has, on average.", "With a U the couplings and magnons may still be too strong. Classical spins order too low, which can hide that in the temperature.", "The remaining notes are on the crystal's structure and ground state.", "r²SCAN binds monovalent Cu in halides too weakly against divalent Cu and the metal, by 0.3 to 0.5 eV for each Cu atom in our tests against measurement. So it makes the real CuCl, CuBr and CuI unstable, and halides with less Cu too stable.", "r²SCAN+U can choose the wrong magnetic order, or give one to a crystal that really has none."], "caution": "The crystal's structure or ground state is in some doubt; see the notes after the results.", "structure": {"cell": {"a": 6.421, "b": 6.434, "c": 7.533, "alpha": 89.48, "beta": 65.73, "gamma": 62.43}, "sites": [["Na", "1a", 0, 0, 0], ["Na", "1a", 0.0028, 0.4925, 0.4937], ["Cu", "1a", 0.6492, 0.6654, 0.009], ["Mn", "1a", 0.344, 0.3057, 0.9701], ["Cl", "1a", 0.1811, 0.2477, 0.7474], ["Cl", "1a", 0.2045, 0.0821, 0.2214], ["Cl", "1a", 0.5082, 0.5777, 0.7926], ["Cl", "1a", 0.5088, 0.428, 0.1977], ["Cl", "1a", 0.7842, 0.8956, 0.7961], ["Cl", "1a", 0.8641, 0.6851, 0.1878]], "relaxed_in": "r²SCAN+U (U = 1.7 eV on Mn)", "starting_structure": "a calculated one from the Alexandria database"}, "values": {"curie_temperature_K": 13, "mean_field_temperature_K": 31, "curie_weiss_temperature_K": -12, "model_keeps_the_order": true, "magnon_bandwidth_meV": 16, "spin_wave_stiffness_meV_Å2": 11, "exchange_stiffness_pJ_per_m": 0.07, "mean_spins_with_what_they_induce_μB": {"Cu": 1.0, "Mn": 5.0}, "chief_couplings": [{"pair": "Cu–Mn", "distance_Å": 3.73, "neighbours": 1, "spins": "opposed", "J_meV": -4.37}, {"pair": "Cu–Mn", "distance_Å": 3.73, "neighbours": 1, "spins": "opposed", "J_meV": -1.71}, {"pair": "Cu–Mn", "distance_Å": 3.84, "neighbours": 1, "spins": "opposed", "J_meV": -1.63}, {"pair": "Cu–Mn", "distance_Å": 7.27, "neighbours": 1, "spins": "opposed", "J_meV": -0.41}, {"pair": "Cu–Mn", "distance_Å": 7.34, "neighbours": 1, "spins": "opposed", "J_meV": -0.07}, {"pair": "Cu–Cu", "distance_Å": 6.66, "neighbours": 2, "spins": "parallel", "J_meV": -0.09}]}, "ground_state": {"method": "r²SCAN+U", "program": "dft", "energy_above_hull_meV_per_atom": 37, "magnetic_order": "ferrimagnetic", "kind_of_order_is_decided_in_this_method": false}, "notes_on_the_results": {"notes": ["They are fitted to E = −Σ J e·e over pairs of unit vectors, so a positive J favours parallel spins. There are 16 couplings, out to 7.6 Å, which take in those of longer bonds. Of the couplings, 10 are too small to tell from none, and taken as none. The fit misses the energies by 0.06 meV per spin, where those energies span 8.3 meV per spin.", "All of one atom's couplings add up to: Cu +8.02, Mn +8.20 meV. In such a sum each counts as positive where it favours this order. In the model, parallel spins lie 8.2 meV per spin above this order, with the structure held.", "In the model this order is stable against every small turn, so no spiral, canting or other order lies lower.", "The magnons are from linear spin-wave theory without anisotropy. Their stiffness is the geometric mean of three principal values that run from 1.6 to 43 meV Å².", "With the same couplings, quantum spins that all had one S would have mean-field and Curie–Weiss temperatures (S + 1)/S times as large as these classical ones. But the model's moments differ in size, and if the real spins do too, no such factor holds.", "The remaining notes are on the crystal's structure and ground state.", "The crystal's relaxation began in space group R3 with 10 atoms in the primitive cell, and didn't keep that symmetry.", "The magnetic order is undecided, since an order that lay near or below parallel spins in rougher runs has no final run on this structure.", "The crystal has moments on Cu, which has no U, and in our tests on such compounds the gap in r²SCAN+U was typically a third of HSE06's."]}, "run_times": {"this_property": ["r²SCAN+U single point, 24 runs (spin-polarised): from 21 s (20 atoms, 48 k-points) to 2.4 min (40 atoms, 24 k-points) on 16 vCPUs, summing to 21 min.", "UppASD, classical Heisenberg Monte Carlo temperature scan with the model's ground state and spin waves (4 spins and 12 couplings per cell, supercells of some thousands of spins): 23 s on 16 vCPUs (AMD EPYC).", "Together these used 5.6 vCPU-hours."]}}